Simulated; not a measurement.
{"material": "amorphous Ca₀.₇Al₀.₃O₀.₉₉N₀.₁₁ on GaN", "family": "amorphous insulators on GaN and silicon carbide", "design": {"channel": "GaN", "host": "Ca", "guest": "Al", "share": 0.3, "nitrogen": 0.1}, "what": "one periodic stack of amorphous Ca₀.₇Al₀.₃O₀.₉₉N₀.₁₁ and GaN(0001), with two interfaces", "formula": "Al18Ca42Ga120H18N128O66", "method": "Quenched from the melt with the learned potential PET-MAD, and partly relaxed in r²SCAN with the channel's inner planes held. The barriers use this stack's line-up, HSE06 edges for the channel, and dielectric-dependent PBE0 edges for the vibrating glass. The channel is two mirrored halves, whose backs are capped with hydrogen and face each other across a gap.", "check_against_measurements": {"summary": "Barriers for holes were compared with 18 photoemission values from three groups, mostly of simple oxides on GaN. A change of insulator within one group's values was 0.63 eV off, against 1.03 eV for predicting no change, but among the metal oxides alone it was hardly better than predicting no change. Barriers for electrons failed the same check (1.6 eV off, no better than no change), and oxynitrides, the interface's own dipole and the other properties are unchecked.", "properties": {"barrier for holes": {"bar": "missed, with an error in a change of 0.63 eV, where 0.5 was allowed and predicting no change gives 1.03", "least_change_taken_as_resolved": "0.65 eV"}}, "failed": {"barrier for electrons": "an error in a change of 1.63 eV, against a bar of 0.50 and 1.60 for predicting no change"}}, "known_limit": "Against 12 measured cases on GaN and SiC, ten of this method's conduction edges were within about 0.8 eV, as often high as low. MgO's was about 3 eV too low, and that of an oxide of Al and Ti 1.5 eV too high. So a change in the barrier for electrons between insulators was no better than predicting none.", "caveats": ["By our own rule, a cell is partly crystallised if its cations' strongest Bragg peak is over half a perfect crystal's. Glassy ones have 0.15 to 0.4 of it, and some lie between.", "The hybrid's gaps of these glasses can miss those of real films by about 2 eV either way. Silica's is 9.9 eV against a measured 8.9 (Afanas'ev and Stesmans, 2000), and MgO's barriers on GaN are 2.3 eV for holes and 0.1 for electrons, against a measured 1.2 and 2.8 (Supardan and colleagues, 2019)."], "quench_ps": 13.8, "partly_crystallised": false, "strongest_bragg_peak_of_the_cations": 0.163, "barriers_ev": {"electrons": 1.73, "holes": -0.249}, "r2scan_gap_at_one_k_point_ev": 0.522, "largest_force_left_ev_angstrom": 0.105, "structure_from_learned_potential": {"lattice_angstrom": [[9.567, 5.524, 0.0], [-9.567, 5.524, 0.0], [0.0, 0.0, 50.812]], "sites_fractional": [["Ga", 0.0009, 0.4972, 0.5563], ["Ga", 0.1769, 0.8323, 0.5527], ["Ga", 0.9994, 0.9983, 0.5509], ["Ga", 0.1634, 0.3342, 0.5509], ["Ga", 0.3344, 0.6683, 0.5505], ["Ga", 0.3295, 0.165, 0.5537], ["Ga", 0.4945, 0.499, 0.5543], ["Ga", 0.6643, 0.834, 0.5445], ["Ga", 0.5027, 0.0007, 0.5558], ["Ga", 0.6636, 0.3321, 0.5521], ["Ga", 0.8341, 0.6648, 0.5529], ["Ga", 0.8322, 0.1682, 0.5521], ["N", 0.1633, 0.6614, 0.5397], ["N", 0.3379, 0.0033, 0.5405], ["N", 0.1655, 0.1668, 0.5391], ["N", 0.3325, 0.4996, 0.5394], ["N", 0.5001, 0.8375, 0.5382], ["N", 0.4968, 0.334, 0.5408], ["N", 0.6653, 0.6652, 0.5404], ["N", 0.8333, 0.0006, 0.5392], ["N", 0.6641, 0.166, 0.5396], ["N", 0.8337, 0.4985, 0.5409], ["N", 0.0037, 0.8312, 0.5407], ["N", 0.9974, 0.3336, 0.5395], ["Ga", 0.1647, 0.6651, 0.5014], ["Ga", 0.3345, 0.0009, 0.5019], ["Ga", 0.1676, 0.1672, 0.501], ["Ga", 0.3335, 0.4997, 0.501], ["Ga", 0.498, 0.8347, 0.4999], ["Ga", 0.4993, 0.3329, 0.5018], ["Ga", 0.6664, 0.664, 0.5007], ["Ga", 0.8354, 0.0025, 0.5001], ["Ga", 0.6654, 0.1659, 0.5015], ["Ga", 0.8342, 0.4991, 0.502], ["Ga", 0.0011, 0.8327, 0.5016], ["Ga", 0.9997, 0.3344, 0.5013], ["N", 0.0, 0.5, 0.4885], ["N", 0.1667, 0.8333, 0.4885], ["N", 0.0, 0.0, 0.4885], ["N", 0.1667, 0.3333, 0.4885], ["N", 0.3333, 0.6667, 0.4885], ["N", 0.3333, 0.1667, 0.4885], ["N", 0.5, 0.5, 0.4885], ["N", 0.6667, 0.8333, 0.4885], ["N", 0.5, 0.0, 0.4885], ["N", 0.6667, 0.3333, 0.4885], ["N", 0.8333, 0.6667, 0.4885], ["N", 0.8333, 0.1667, 0.4885], ["Ga", 0.0, 0.5, 0.45], ["Ga", 0.1667, 0.8333, 0.45], ["Ga", 0.0, 0.0, 0.45], ["Ga", 0.1667, 0.3333, 0.45], ["Ga", 0.3333, 0.6667, 0.45], ["Ga", 0.3333, 0.1667, 0.45], ["Ga", 0.5, 0.5, 0.45], ["Ga", 0.6667, 0.8333, 0.45], ["Ga", 0.5, 0.0, 0.45], ["Ga", 0.6667, 0.3333, 0.45], ["Ga", 0.8333, 0.6667, 0.45], ["Ga", 0.8333, 0.1667, 0.45], ["N", 0.1667, 0.6667, 0.4374], ["N", 0.3333, 1.0, 0.4374], ["N", 0.1667, 0.1667, 0.4374], ["N", 0.3333, 0.5, 0.4374], ["N", 0.5, 0.8333, 0.4374], ["N", 0.5, 0.3333, 0.4374], ["N", 0.6667, 0.6667, 0.4374], ["N", 0.8333, 1.0, 0.4374], ["N", 0.6667, 0.1667, 0.4374], ["N", 0.8333, 0.5, 0.4374], ["N", 0.0, 0.8333, 0.4374], ["N", 1.0, 0.3333, 0.4374], ["Ga", 0.1667, 0.6667, 0.3988], ["Ga", 0.3333, 1.0, 0.3988], ["Ga", 0.1667, 0.1667, 0.3988], ["Ga", 0.3333, 0.5, 0.3988], ["Ga", 0.5, 0.8333, 0.3988], ["Ga", 0.5, 0.3333, 0.3988], ["Ga", 0.6667, 0.6667, 0.3988], ["Ga", 0.8333, 1.0, 0.3988], ["Ga", 0.6667, 0.1667, 0.3988], ["Ga", 0.8333, 0.5, 0.3988], ["Ga", 0.0, 0.8333, 0.3988], ["Ga", 1.0, 0.3333, 0.3988], ["N", 0.0, 0.5, 0.3862], ["N", 0.1667, 0.8333, 0.3862], ["N", 0.0, 0.0, 0.3862], ["N", 0.1667, 0.3333, 0.3862], ["N", 0.3333, 0.6667, 0.3862], ["N", 0.3333, 0.1667, 0.3862], ["N", 0.5, 0.5, 0.3862], ["N", 0.6667, 0.8333, 0.3862], ["N", 0.5, 0.0, 0.3862], ["N", 0.6667, 0.3333, 0.3862], ["N", 0.8333, 0.6667, 0.3862], ["N", 0.8333, 0.1667, 0.3862], ["Ga", 0.0, 0.5, 0.3477], ["Ga", 0.1667, 0.8333, 0.3477], ["Ga", 0.0, 0.0, 0.3477], ["Ga", 0.1667, 0.3333, 0.3477], ["Ga", 0.3333, 0.6667, 0.3477], ["Ga", 0.3333, 0.1667, 0.3477], ["Ga", 0.5, 0.5, 0.3477], ["Ga", 0.6667, 0.8333, 0.3477], ["Ga", 0.5, 0.0, 0.3477], ["Ga", 0.6667, 0.3333, 0.3477], ["Ga", 0.8333, 0.6667, 0.3477], ["Ga", 0.8333, 0.1667, 0.3477], ["N", 0.1667, 0.6667, 0.3351], ["N", 0.3333, 1.0, 0.3351], ["N", 0.1667, 0.1667, 0.3351], ["N", 0.3333, 0.5, 0.3351], ["N", 0.5, 0.8333, 0.3351], ["N", 0.5, 0.3333, 0.3351], ["N", 0.6667, 0.6667, 0.3351], ["N", 0.8333, 1.0, 0.3351], ["N", 0.6667, 0.1667, 0.3351], ["N", 0.8333, 0.5, 0.3351], ["N", 0.0, 0.8333, 0.3351], ["N", 1.0, 0.3333, 0.3351], ["H", 0.3333, 1.0, 0.3151], ["H", 0.1667, 0.1667, 0.3151], ["H", 0.3333, 0.5, 0.3151], ["H", 0.5, 0.8333, 0.3151], ["H", 0.6667, 0.6667, 0.3151], ["H", 0.6667, 0.1667, 0.3151], ["H", 0.8333, 0.5, 0.3151], ["H", 0.0, 0.8333, 0.3151], ["H", 1.0, 0.3333, 0.3151], ["Ga", 0.0042, 0.5062, 0.0002], ["Ga", 0.1751, 0.8542, 0.9985], ["Ga", 0.0216, 0.0022, 0.9991], ["Ga", 0.1652, 0.3344, 0.9974], ["Ga", 0.342, 0.6774, 0.9999], ["Ga", 0.3216, 0.149, 0.9986], ["Ga", 0.4971, 0.4946, 0.9995], ["Ga", 0.6756, 0.8353, 0.0021], ["Ga", 0.5068, 0.0043, 0.0036], ["Ga", 0.6649, 0.3325, 0.0018], ["Ga", 0.8358, 0.664, 0.0012], ["Ga", 0.8357, 0.1674, 0.9986], ["N", 0.1724, 0.6786, 0.0106], ["N", 0.3404, 0.0012, 0.0152], ["N", 0.1703, 0.1745, 0.0126], ["N", 0.3328, 0.5026, 0.0109], ["N", 0.5103, 0.8367, 0.0139], ["N", 0.4903, 0.3247, 0.0113], ["N", 0.6665, 0.6618, 0.0124], ["N", 0.8471, 0.0042, 0.0111], ["N", 0.6752, 0.1711, 0.0136], ["N", 0.8349, 0.5004, 0.0137], ["N", 0.9992, 0.83, 0.0128], ["N", 0.0014, 0.336, 0.0114], ["Ga", 0.1677, 0.6692, 0.0502], ["Ga", 0.3336, 0.0002, 0.0523], ["Ga", 0.1674, 0.1683, 0.0509], ["Ga", 0.3327, 0.4997, 0.0502], ["Ga", 0.5009, 0.8333, 0.0519], ["Ga", 0.4975, 0.3313, 0.0505], ["Ga", 0.6664, 0.6654, 0.0512], ["Ga", 0.8363, 0.0018, 0.0506], ["Ga", 0.6686, 0.1676, 0.0517], ["Ga", 0.8339, 0.5001, 0.0516], ["Ga", 0.0001, 0.8331, 0.0513], ["Ga", 0.0004, 0.3333, 0.0503], ["N", 0.0, 0.5, 0.0637], ["N", 0.1667, 0.8333, 0.0637], ["N", 0.0, 0.0, 0.0637], ["N", 0.1667, 0.3333, 0.0637], ["N", 0.3333, 0.6667, 0.0637], ["N", 0.3333, 0.1667, 0.0637], ["N", 0.5, 0.5, 0.0637], ["N", 0.6667, 0.8333, 0.0637], ["N", 0.5, 0.0, 0.0637], ["N", 0.6667, 0.3333, 0.0637], ["N", 0.8333, 0.6667, 0.0637], ["N", 0.8333, 0.1667, 0.0637], ["Ga", 0.0, 0.5, 0.1022], ["Ga", 0.1667, 0.8333, 0.1022], ["Ga", 0.0, 0.0, 0.1022], ["Ga", 0.1667, 0.3333, 0.1022], ["Ga", 0.3333, 0.6667, 0.1022], ["Ga", 0.3333, 0.1667, 0.1022], ["Ga", 0.5, 0.5, 0.1022], ["Ga", 0.6667, 0.8333, 0.1022], ["Ga", 0.5, 0.0, 0.1022], ["Ga", 0.6667, 0.3333, 0.1022], ["Ga", 0.8333, 0.6667, 0.1022], ["Ga", 0.8333, 0.1667, 0.1022], ["N", 0.1667, 0.6667, 0.1148], ["N", 0.3333, 1.0, 0.1148], ["N", 0.1667, 0.1667, 0.1148], ["N", 0.3333, 0.5, 0.1148], ["N", 0.5, 0.8333, 0.1148], ["N", 0.5, 0.3333, 0.1148], ["N", 0.6667, 0.6667, 0.1148], ["N", 0.8333, 1.0, 0.1148], ["N", 0.6667, 0.1667, 0.1148], ["N", 0.8333, 0.5, 0.1148], ["N", 0.0, 0.8333, 0.1148], ["N", 1.0, 0.3333, 0.1148], ["Ga", 0.1667, 0.6667, 0.1533], ["Ga", 0.3333, 1.0, 0.1533], ["Ga", 0.1667, 0.1667, 0.1533], ["Ga", 0.3333, 0.5, 0.1533], ["Ga", 0.5, 0.8333, 0.1533], ["Ga", 0.5, 0.3333, 0.1533], ["Ga", 0.6667, 0.6667, 0.1533], ["Ga", 0.8333, 1.0, 0.1533], ["Ga", 0.6667, 0.1667, 0.1533], ["Ga", 0.8333, 0.5, 0.1533], ["Ga", 0.0, 0.8333, 0.1533], ["Ga", 1.0, 0.3333, 0.1533], ["N", 0.0, 0.5, 0.1659], ["N", 0.1667, 0.8333, 0.1659], ["N", 0.0, 0.0, 0.1659], ["N", 0.1667, 0.3333, 0.1659], ["N", 0.3333, 0.6667, 0.1659], ["N", 0.3333, 0.1667, 0.1659], ["N", 0.5, 0.5, 0.1659], ["N", 0.6667, 0.8333, 0.1659], ["N", 0.5, 0.0, 0.1659], ["N", 0.6667, 0.3333, 0.1659], ["N", 0.8333, 0.6667, 0.1659], ["N", 0.8333, 0.1667, 0.1659], ["Ga", 0.0, 0.5, 0.2045], ["Ga", 0.1667, 0.8333, 0.2045], ["Ga", 0.0, 0.0, 0.2045], ["Ga", 0.1667, 0.3333, 0.2045], ["Ga", 0.3333, 0.6667, 0.2045], ["Ga", 0.3333, 0.1667, 0.2045], ["Ga", 0.5, 0.5, 0.2045], ["Ga", 0.6667, 0.8333, 0.2045], ["Ga", 0.5, 0.0, 0.2045], ["Ga", 0.6667, 0.3333, 0.2045], ["Ga", 0.8333, 0.6667, 0.2045], ["Ga", 0.8333, 0.1667, 0.2045], ["N", 0.1667, 0.6667, 0.2171], ["N", 0.3333, 1.0, 0.2171], ["N", 0.1667, 0.1667, 0.2171], ["N", 0.3333, 0.5, 0.2171], ["N", 0.5, 0.8333, 0.2171], ["N", 0.5, 0.3333, 0.2171], ["N", 0.6667, 0.6667, 0.2171], ["N", 0.8333, 1.0, 0.2171], ["N", 0.6667, 0.1667, 0.2171], ["N", 0.8333, 0.5, 0.2171], ["N", 0.0, 0.8333, 0.2171], ["N", 1.0, 0.3333, 0.2171], ["H", 0.3333, 1.0, 0.2371], ["H", 0.1667, 0.1667, 0.2371], ["H", 0.3333, 0.5, 0.2371], ["H", 0.5, 0.8333, 0.2371], ["H", 0.6667, 0.6667, 0.2371], ["H", 0.6667, 0.1667, 0.2371], ["H", 0.8333, 0.5, 0.2371], ["H", 0.0, 0.8333, 0.2371], ["H", 1.0, 0.3333, 0.2371], ["Ca", 0.0449, 0.0972, 0.8226], ["O", 0.4837, 0.2466, 0.7803], ["Ca", 0.6195, 0.7944, 0.8948], ["O", 0.9173, 0.8243, 0.847], ["Ca", 0.6355, 0.4996, 0.775], ["Al", 0.6754, 0.6668, 0.9529], ["Al", 0.7661, 0.7887, 0.8288], ["O", 0.8314, 0.6666, 0.5892], ["O", 0.7136, 0.6214, 0.8144], ["Ca", 0.336, 0.6188, 0.6719], ["O", 0.112, 0.4017, 0.6604], ["N", 0.291, 0.2041, 0.7351], ["O", 0.866, 0.8794, 0.6967], ["O", 0.7453, 0.8544, 0.6402], ["O", 0.1676, 0.8569, 0.7683], ["Ca", 0.2571, 0.7576, 0.7987], ["O", 0.2331, 0.0626, 0.8316], ["Al", 0.2566, 0.4798, 0.886], ["Ca", 0.6677, 0.6783, 0.6132], ["Ca", 0.9762, 0.6482, 0.7709], ["O", 0.6055, 0.9344, 0.9278], ["O", 0.9951, 0.6755, 0.8899], ["O", 0.0919, 0.1711, 0.6313], ["O", 0.8969, 0.9973, 0.9239], ["O", 0.8553, 0.4275, 0.8603], ["N", 0.8165, 0.659, 0.7433], ["O", 0.29, 0.3714, 0.9072], ["Ca", 0.303, 0.5217, 0.6105], ["Ca", 0.609, 0.9439, 0.6372], ["Al", 0.7668, 0.9848, 0.9446], ["N", 0.8029, 0.4056, 0.9197], ["O", 0.4414, 0.2153, 0.6825], ["O", 0.7088, 0.8313, 0.9654], ["O", 0.4925, 0.9616, 0.8169], ["Ca", 0.6201, 0.178, 0.9383], ["O", 0.3648, 0.6966, 0.5854], ["O", 0.6238, 0.3649, 0.7338], ["O", 0.2991, 0.1717, 0.5902], ["Ca", 0.2592, 0.0842, 0.7867], ["Ca", 0.4203, 0.7399, 0.8459], ["Al", 0.2782, 0.1342, 0.6998], ["N", 0.9615, 0.0366, 0.7501], ["N", 0.1663, 0.2609, 0.788], ["O", 0.6535, 0.8222, 0.8502], ["N", 0.5149, 0.9965, 0.5934], ["Ca", 0.0128, 0.8817, 0.7302], ["O", 0.3732, 0.7685, 0.7613], ["O", 0.5032, 0.0115, 0.9683], ["O", 0.8176, 0.1455, 0.9614], ["O", 0.268, 0.4847, 0.8518], ["Ca", 0.2957, 0.8528, 0.7296], ["O", 0.1507, 0.3225, 0.5877], ["Ca", 0.8229, 0.6786, 0.6713], ["Ca", 0.9677, 0.297, 0.618], ["Al", 0.8253, 0.4875, 0.9516], ["O", 0.4868, 0.5065, 0.5904], ["O", 0.0096, 0.7969, 0.647], ["N", 0.1883, 0.0039, 0.9717], ["O", 0.4893, 0.0777, 0.7386], ["Ca", 0.4776, 0.3323, 0.6145], ["Ca", 0.729, 0.0431, 0.8266], ["O", 0.4108, 0.176, 0.9307], ["Ca", 0.5404, 0.0002, 0.7746], ["Ca", 0.0049, 0.349, 0.7757], ["O", 0.3791, 0.7093, 0.9642], ["Ca", 0.6764, 0.265, 0.6755], ["Al", 0.3559, 0.8301, 0.6037], ["Al", 0.1853, 0.2936, 0.6568], ["O", 0.1568, 0.1777, 0.6831], ["Al", 0.4634, 0.2224, 0.7451], ["O", 0.6732, 0.6578, 0.9188], ["O", 0.3559, 0.4094, 0.6453], ["O", 0.6725, 0.3546, 0.9664], ["Al", 0.1311, 0.2008, 0.7533], ["Ca", 0.0328, 0.8385, 0.6047], ["O", 0.5166, 0.5192, 0.9623], ["Ca", 0.0326, 0.4118, 0.8427], ["Ca", 0.1216, 0.9063, 0.8655], ["O", 0.8238, 0.6489, 0.9622], ["O", 0.2086, 0.8315, 0.5887], ["O", 0.4042, 0.6637, 0.8059], ["Ca", 0.3348, 0.5233, 0.9418], ["O", 0.8188, 0.4945, 0.6922], ["O", 0.6505, 0.3143, 0.5893], ["O", 0.0057, 0.0085, 0.5871], ["Ca", 0.8251, 0.4928, 0.6127], ["Al", 0.6636, 0.1667, 0.6003], ["O", 0.9833, 0.5068, 0.9644], ["O", 0.4771, 0.5561, 0.7646], ["Ca", 0.5157, 0.4377, 0.6757], ["Al", 0.4807, 0.7091, 0.7743], ["Ca", 0.5211, 0.3957, 0.9199], ["O", 0.2002, 0.9505, 0.7009], ["O", 0.8134, 0.1669, 0.5878], ["Al", 0.4493, 0.8687, 0.9476], ["O", 0.1562, 0.3296, 0.9607], ["Al", 0.9168, 0.4894, 0.8916], ["Al", 0.2726, 0.004, 0.9367], ["O", 0.2078, 0.6717, 0.6981], ["O", 0.0336, 0.5584, 0.8064], ["Ca", 0.7316, 0.2214, 0.738], ["O", 0.3153, 0.8736, 0.931], ["Ca", 0.884, 0.604, 0.8368], ["N", 0.367, 0.7809, 0.6387], ["O", 0.3817, 0.6519, 0.8976], ["Ca", 0.2201, 0.729, 0.8978], ["O", 0.7179, 0.2085, 0.634], ["O", 0.9975, 0.4833, 0.5925], ["O", 0.9351, 0.1937, 0.8386], ["Ca", 0.3493, 0.4413, 0.8098], ["Ca", 0.0179, 0.4488, 0.7017], ["Ca", 0.2039, 0.817, 0.6665], ["O", 0.4901, 0.5896, 0.7001], ["Al", 0.8187, 0.9883, 0.7728], ["Ca", 0.9468, 0.1191, 0.7081], ["O", 0.7837, 0.1336, 0.7773], ["Ca", 0.34, 0.4512, 0.7309], ["Ca", 0.9244, 0.7968, 0.9159], ["O", 0.6696, 0.5092, 0.641], ["Ca", 0.4195, 0.0598, 0.8436], ["Ca", 0.9806, 0.3454, 0.9375], ["Ca", 0.9619, 0.9707, 0.6566], ["O", 0.1461, 0.9725, 0.9116], ["Ca", 0.1387, 0.1599, 0.928], ["Al", 0.142, 0.1669, 0.5984], ["O", 0.8119, 0.2121, 0.6996], ["O", 0.1002, 0.3273, 0.7346], ["O", 0.6453, 0.8535, 0.7638], ["O", 0.2927, 0.847, 0.8605], ["O", 0.9066, 0.4522, 0.7439], ["O", 0.8275, 0.9313, 0.8055], ["Al", 0.7936, 0.5054, 0.7264], ["O", 0.0868, 0.47, 0.8962], ["Ca", 0.6803, 0.7477, 0.7256]]}, "structure_after_r2scan": {"lattice_angstrom": [[9.567, 5.524, 0.0], [-9.567, 5.524, 0.0], [0.0, 0.0, 50.812]], "sites_fractional": [["Ga", 0.9988, 0.4968, 0.5562], ["Ga", 0.1745, 0.8321, 0.5527], ["Ga", 0.9987, 0.9983, 0.5506], ["Ga", 0.1619, 0.3339, 0.5509], ["Ga", 0.3324, 0.6682, 0.5506], ["Ga", 0.3282, 0.1651, 0.5537], ["Ga", 0.4934, 0.4992, 0.5543], ["Ga", 0.6634, 0.8346, 0.5451], ["Ga", 0.5003, 0.0004, 0.5556], ["Ga", 0.6622, 0.3321, 0.5523], ["Ga", 0.8328, 0.6643, 0.553], ["Ga", 0.8304, 0.1682, 0.552], ["N", 0.1618, 0.6615, 0.5396], ["N", 0.3357, 0.0032, 0.5403], ["N", 0.1648, 0.1673, 0.5389], ["N", 0.3311, 0.4997, 0.5394], ["N", 0.4988, 0.837, 0.5383], ["N", 0.4955, 0.334, 0.5407], ["N", 0.6645, 0.6656, 0.5403], ["N", 0.8324, 0.0009, 0.5391], ["N", 0.6624, 0.1659, 0.5395], ["N", 0.8321, 0.4981, 0.5407], ["N", 0.0021, 0.8309, 0.5404], ["N", 0.9963, 0.3335, 0.5394], ["Ga", 0.1645, 0.6651, 0.5015], ["Ga", 0.3343, 0.001, 0.502], ["Ga", 0.1677, 0.1675, 0.501], ["Ga", 0.3332, 0.4997, 0.5012], ["Ga", 0.498, 0.8347, 0.5002], ["Ga", 0.4991, 0.3329, 0.502], ["Ga", 0.6663, 0.6642, 0.5009], ["Ga", 0.835, 0.0024, 0.5003], ["Ga", 0.6651, 0.1661, 0.5016], ["Ga", 0.834, 0.499, 0.5021], ["Ga", 0.001, 0.8324, 0.5016], ["Ga", 0.9996, 0.3345, 0.5014], ["N", 0.0, 0.5, 0.4885], ["N", 0.1667, 0.8333, 0.4885], ["N", 0.0, 0.0, 0.4885], ["N", 0.1667, 0.3333, 0.4885], ["N", 0.3333, 0.6667, 0.4885], ["N", 0.3333, 0.1667, 0.4885], ["N", 0.5, 0.5, 0.4885], ["N", 0.6667, 0.8333, 0.4885], ["N", 0.5, 0.0, 0.4885], ["N", 0.6667, 0.3333, 0.4885], ["N", 0.8333, 0.6667, 0.4885], ["N", 0.8333, 0.1667, 0.4885], ["Ga", 0.0, 0.5, 0.45], ["Ga", 0.1667, 0.8333, 0.45], ["Ga", 0.0, 0.0, 0.45], ["Ga", 0.1667, 0.3333, 0.45], ["Ga", 0.3333, 0.6667, 0.45], ["Ga", 0.3333, 0.1667, 0.45], ["Ga", 0.5, 0.5, 0.45], ["Ga", 0.6667, 0.8333, 0.45], ["Ga", 0.5, 0.0, 0.45], ["Ga", 0.6667, 0.3333, 0.45], ["Ga", 0.8333, 0.6667, 0.45], ["Ga", 0.8333, 0.1667, 0.45], ["N", 0.1667, 0.6667, 0.4374], ["N", 0.3333, 1.0, 0.4374], ["N", 0.1667, 0.1667, 0.4374], ["N", 0.3333, 0.5, 0.4374], ["N", 0.5, 0.8333, 0.4374], ["N", 0.5, 0.3333, 0.4374], ["N", 0.6667, 0.6667, 0.4374], ["N", 0.8333, 1.0, 0.4374], ["N", 0.6667, 0.1667, 0.4374], ["N", 0.8333, 0.5, 0.4374], ["N", 0.0, 0.8333, 0.4374], ["N", 1.0, 0.3333, 0.4374], ["Ga", 0.1667, 0.6667, 0.3988], ["Ga", 0.3333, 1.0, 0.3988], ["Ga", 0.1667, 0.1667, 0.3988], ["Ga", 0.3333, 0.5, 0.3988], ["Ga", 0.5, 0.8333, 0.3988], ["Ga", 0.5, 0.3333, 0.3988], ["Ga", 0.6667, 0.6667, 0.3988], ["Ga", 0.8333, 1.0, 0.3988], ["Ga", 0.6667, 0.1667, 0.3988], ["Ga", 0.8333, 0.5, 0.3988], ["Ga", 0.0, 0.8333, 0.3988], ["Ga", 1.0, 0.3333, 0.3988], ["N", 0.0, 0.5, 0.3862], ["N", 0.1667, 0.8333, 0.3862], ["N", 0.0, 0.0, 0.3862], ["N", 0.1667, 0.3333, 0.3862], ["N", 0.3333, 0.6667, 0.3862], ["N", 0.3333, 0.1667, 0.3862], ["N", 0.5, 0.5, 0.3862], ["N", 0.6667, 0.8333, 0.3862], ["N", 0.5, 0.0, 0.3862], ["N", 0.6667, 0.3333, 0.3862], ["N", 0.8333, 0.6667, 0.3862], ["N", 0.8333, 0.1667, 0.3862], ["Ga", 0.0, 0.5, 0.3477], ["Ga", 0.1667, 0.8333, 0.3477], ["Ga", 0.0, 0.0, 0.3477], ["Ga", 0.1667, 0.3333, 0.3477], ["Ga", 0.3333, 0.6667, 0.3477], ["Ga", 0.3333, 0.1667, 0.3477], ["Ga", 0.5, 0.5, 0.3477], ["Ga", 0.6667, 0.8333, 0.3477], ["Ga", 0.5, 0.0, 0.3477], ["Ga", 0.6667, 0.3333, 0.3477], ["Ga", 0.8333, 0.6667, 0.3477], ["Ga", 0.8333, 0.1667, 0.3477], ["N", 0.1667, 0.6667, 0.3351], ["N", 0.3333, 1.0, 0.3351], ["N", 0.1667, 0.1667, 0.3351], ["N", 0.3333, 0.5, 0.3351], ["N", 0.5, 0.8333, 0.3351], ["N", 0.5, 0.3333, 0.3351], ["N", 0.6667, 0.6667, 0.3351], ["N", 0.8333, 1.0, 0.3351], ["N", 0.6667, 0.1667, 0.3351], ["N", 0.8333, 0.5, 0.3351], ["N", 0.0, 0.8333, 0.3351], ["N", 1.0, 0.3333, 0.3351], ["H", 0.3333, 1.0, 0.3151], ["H", 0.1667, 0.1667, 0.3151], ["H", 0.3333, 0.5, 0.3151], ["H", 0.5, 0.8333, 0.3151], ["H", 0.6667, 0.6667, 0.3151], ["H", 0.6667, 0.1667, 0.3151], ["H", 0.8333, 0.5, 0.3151], ["H", 0.0, 0.8333, 0.3151], ["H", 1.0, 0.3333, 0.3151], ["Ga", 0.0028, 0.5047, 0.0002], ["Ga", 0.1748, 0.8538, 0.9979], ["Ga", 0.0186, 0.001, 0.9992], ["Ga", 0.1642, 0.3329, 0.9974], ["Ga", 0.341, 0.6764, 0.9994], ["Ga", 0.3205, 0.1468, 0.9981], ["Ga", 0.4958, 0.4934, 0.9994], ["Ga", 0.6742, 0.8336, 0.002], ["Ga", 0.5055, 0.0026, 0.0031], ["Ga", 0.6638, 0.3311, 0.002], ["Ga", 0.8349, 0.6626, 0.0011], ["Ga", 0.8339, 0.1654, 0.9985], ["N", 0.1718, 0.6775, 0.0104], ["N", 0.3398, 0.0002, 0.0151], ["N", 0.1695, 0.1722, 0.0125], ["N", 0.3319, 0.5019, 0.011], ["N", 0.5091, 0.8352, 0.0137], ["N", 0.4894, 0.3239, 0.0114], ["N", 0.666, 0.6608, 0.0125], ["N", 0.8452, 0.0026, 0.0112], ["N", 0.6737, 0.1693, 0.0136], ["N", 0.8341, 0.4996, 0.0138], ["N", 0.9989, 0.8294, 0.0126], ["N", 0.0001, 0.3342, 0.0114], ["Ga", 0.1677, 0.6694, 0.05], ["Ga", 0.3336, 0.0002, 0.0521], ["Ga", 0.1675, 0.1682, 0.0508], ["Ga", 0.3325, 0.4998, 0.0501], ["Ga", 0.5006, 0.8332, 0.0516], ["Ga", 0.4971, 0.3311, 0.0504], ["Ga", 0.6664, 0.6653, 0.0511], ["Ga", 0.8361, 0.0016, 0.0505], ["Ga", 0.6683, 0.1673, 0.0515], ["Ga", 0.8338, 0.5001, 0.0516], ["Ga", 0.0001, 0.8329, 0.0512], ["Ga", 0.0001, 0.3331, 0.0502], ["N", 0.0, 0.5, 0.0637], ["N", 0.1667, 0.8333, 0.0637], ["N", 0.0, 0.0, 0.0637], ["N", 0.1667, 0.3333, 0.0637], ["N", 0.3333, 0.6667, 0.0637], ["N", 0.3333, 0.1667, 0.0637], ["N", 0.5, 0.5, 0.0637], ["N", 0.6667, 0.8333, 0.0637], ["N", 0.5, 0.0, 0.0637], ["N", 0.6667, 0.3333, 0.0637], ["N", 0.8333, 0.6667, 0.0637], ["N", 0.8333, 0.1667, 0.0637], ["Ga", 0.0, 0.5, 0.1022], ["Ga", 0.1667, 0.8333, 0.1022], ["Ga", 0.0, 0.0, 0.1022], ["Ga", 0.1667, 0.3333, 0.1022], ["Ga", 0.3333, 0.6667, 0.1022], ["Ga", 0.3333, 0.1667, 0.1022], ["Ga", 0.5, 0.5, 0.1022], ["Ga", 0.6667, 0.8333, 0.1022], ["Ga", 0.5, 0.0, 0.1022], ["Ga", 0.6667, 0.3333, 0.1022], ["Ga", 0.8333, 0.6667, 0.1022], ["Ga", 0.8333, 0.1667, 0.1022], ["N", 0.1667, 0.6667, 0.1148], ["N", 0.3333, 1.0, 0.1148], ["N", 0.1667, 0.1667, 0.1148], ["N", 0.3333, 0.5, 0.1148], ["N", 0.5, 0.8333, 0.1148], ["N", 0.5, 0.3333, 0.1148], ["N", 0.6667, 0.6667, 0.1148], ["N", 0.8333, 1.0, 0.1148], ["N", 0.6667, 0.1667, 0.1148], ["N", 0.8333, 0.5, 0.1148], ["N", 0.0, 0.8333, 0.1148], ["N", 1.0, 0.3333, 0.1148], ["Ga", 0.1667, 0.6667, 0.1533], ["Ga", 0.3333, 1.0, 0.1533], ["Ga", 0.1667, 0.1667, 0.1533], ["Ga", 0.3333, 0.5, 0.1533], ["Ga", 0.5, 0.8333, 0.1533], ["Ga", 0.5, 0.3333, 0.1533], ["Ga", 0.6667, 0.6667, 0.1533], ["Ga", 0.8333, 1.0, 0.1533], ["Ga", 0.6667, 0.1667, 0.1533], ["Ga", 0.8333, 0.5, 0.1533], ["Ga", 0.0, 0.8333, 0.1533], ["Ga", 1.0, 0.3333, 0.1533], ["N", 0.0, 0.5, 0.1659], ["N", 0.1667, 0.8333, 0.1659], ["N", 0.0, 0.0, 0.1659], ["N", 0.1667, 0.3333, 0.1659], ["N", 0.3333, 0.6667, 0.1659], ["N", 0.3333, 0.1667, 0.1659], ["N", 0.5, 0.5, 0.1659], ["N", 0.6667, 0.8333, 0.1659], ["N", 0.5, 0.0, 0.1659], ["N", 0.6667, 0.3333, 0.1659], ["N", 0.8333, 0.6667, 0.1659], ["N", 0.8333, 0.1667, 0.1659], ["Ga", 0.0, 0.5, 0.2045], ["Ga", 0.1667, 0.8333, 0.2045], ["Ga", 0.0, 0.0, 0.2045], ["Ga", 0.1667, 0.3333, 0.2045], ["Ga", 0.3333, 0.6667, 0.2045], ["Ga", 0.3333, 0.1667, 0.2045], ["Ga", 0.5, 0.5, 0.2045], ["Ga", 0.6667, 0.8333, 0.2045], ["Ga", 0.5, 0.0, 0.2045], ["Ga", 0.6667, 0.3333, 0.2045], ["Ga", 0.8333, 0.6667, 0.2045], ["Ga", 0.8333, 0.1667, 0.2045], ["N", 0.1667, 0.6667, 0.2171], ["N", 0.3333, 1.0, 0.2171], ["N", 0.1667, 0.1667, 0.2171], ["N", 0.3333, 0.5, 0.2171], ["N", 0.5, 0.8333, 0.2171], ["N", 0.5, 0.3333, 0.2171], ["N", 0.6667, 0.6667, 0.2171], ["N", 0.8333, 1.0, 0.2171], ["N", 0.6667, 0.1667, 0.2171], ["N", 0.8333, 0.5, 0.2171], ["N", 0.0, 0.8333, 0.2171], ["N", 1.0, 0.3333, 0.2171], ["H", 0.3333, 1.0, 0.2371], ["H", 0.1667, 0.1667, 0.2371], ["H", 0.3333, 0.5, 0.2371], ["H", 0.5, 0.8333, 0.2371], ["H", 0.6667, 0.6667, 0.2371], ["H", 0.6667, 0.1667, 0.2371], ["H", 0.8333, 0.5, 0.2371], ["H", 0.0, 0.8333, 0.2371], ["H", 1.0, 0.3333, 0.2371], ["Ca", 0.0297, 0.0898, 0.8261], ["O", 0.4391, 0.2746, 0.7827], ["Ca", 0.6207, 0.7861, 0.893], ["O", 0.9075, 0.8131, 0.8473], ["Ca", 0.6176, 0.5034, 0.7733], ["Al", 0.671, 0.6622, 0.9528], ["Al", 0.7644, 0.7804, 0.8271], ["O", 0.8295, 0.6645, 0.5892], ["O", 0.7355, 0.627, 0.8096], ["Ca", 0.3146, 0.613, 0.672], ["O", 0.1, 0.3947, 0.6597], ["N", 0.2651, 0.1978, 0.7351], ["O", 0.8467, 0.8721, 0.6948], ["O", 0.7417, 0.8632, 0.6372], ["O", 0.1372, 0.8382, 0.7687], ["Ca", 0.2319, 0.7353, 0.7983], ["O", 0.2165, 0.0462, 0.8317], ["Al", 0.2522, 0.4704, 0.8861], ["Ca", 0.6662, 0.6771, 0.6138], ["Ca", 0.9367, 0.641, 0.7732], ["O", 0.6059, 0.9285, 0.9271], ["O", 0.9956, 0.6741, 0.8938], ["O", 0.085, 0.1655, 0.6309], ["O", 0.8998, 0.994, 0.9255], ["O", 0.8618, 0.4318, 0.8615], ["N", 0.7957, 0.6543, 0.7402], ["O", 0.2918, 0.3663, 0.9074], ["Ca", 0.2995, 0.5211, 0.6107], ["Ca", 0.6009, 0.9442, 0.6375], ["Al", 0.7647, 0.9801, 0.9445], ["N", 0.799, 0.3981, 0.9201], ["O", 0.4263, 0.2109, 0.6829], ["O", 0.7054, 0.8268, 0.9655], ["O", 0.477, 0.9427, 0.8173], ["Ca", 0.6198, 0.1763, 0.9379], ["O", 0.3576, 0.6957, 0.5855], ["O", 0.5998, 0.356, 0.7361], ["O", 0.2978, 0.1736, 0.5899], ["Ca", 0.2273, 0.0646, 0.787], ["Ca", 0.4043, 0.712, 0.8444], ["Al", 0.263, 0.1301, 0.7003], ["N", 0.9343, 0.0241, 0.7478], ["N", 0.1252, 0.2377, 0.7884], ["O", 0.6398, 0.7975, 0.8479], ["N", 0.5097, 0.9955, 0.5931], ["Ca", 0.9917, 0.8744, 0.7289], ["O", 0.3559, 0.7598, 0.7608], ["O", 0.5024, 0.0068, 0.9679], ["O", 0.8141, 0.1398, 0.9616], ["O", 0.2512, 0.4639, 0.8521], ["Ca", 0.2695, 0.8459, 0.7317], ["O", 0.1478, 0.3216, 0.5875], ["Ca", 0.8158, 0.6694, 0.6735], ["Ca", 0.9618, 0.2928, 0.6181], ["Al", 0.8217, 0.4823, 0.9516], ["O", 0.4851, 0.5076, 0.5903], ["O", 0.9959, 0.7868, 0.6472], ["N", 0.191, 0.0014, 0.9709], ["O", 0.4547, 0.0754, 0.7462], ["Ca", 0.4741, 0.3332, 0.6149], ["Ca", 0.712, 0.0247, 0.8272], ["O", 0.4139, 0.1748, 0.9298], ["Ca", 0.5246, 0.978, 0.7756], ["Ca", 0.9801, 0.3437, 0.7757], ["O", 0.3751, 0.7067, 0.9636], ["Ca", 0.6573, 0.255, 0.6751], ["Al", 0.3497, 0.8297, 0.6039], ["Al", 0.1753, 0.2876, 0.6566], ["O", 0.142, 0.1719, 0.6829], ["Al", 0.4346, 0.2258, 0.7487], ["O", 0.6725, 0.6537, 0.9189], ["O", 0.3455, 0.4025, 0.6447], ["O", 0.6707, 0.35, 0.9668], ["Al", 0.102, 0.189, 0.7531], ["Ca", 0.0282, 0.8376, 0.6053], ["O", 0.5125, 0.5164, 0.9625], ["Ca", 0.0201, 0.3927, 0.8427], ["Ca", 0.1071, 0.8919, 0.8668], ["O", 0.8201, 0.6446, 0.9624], ["O", 0.2032, 0.8315, 0.5885], ["O", 0.3761, 0.6355, 0.8044], ["Ca", 0.3305, 0.5194, 0.941], ["O", 0.7936, 0.475, 0.6928], ["O", 0.6475, 0.3146, 0.5891], ["O", 0.0057, 0.008, 0.5865], ["Ca", 0.8223, 0.4918, 0.6139], ["Al", 0.6594, 0.166, 0.6002], ["O", 0.9801, 0.5036, 0.9646], ["O", 0.4517, 0.5444, 0.7618], ["Ca", 0.5038, 0.4354, 0.6758], ["Al", 0.4578, 0.6938, 0.7738], ["Ca", 0.5181, 0.394, 0.9188], ["O", 0.1864, 0.9462, 0.701], ["O", 0.8087, 0.1664, 0.5874], ["Al", 0.4499, 0.8661, 0.9467], ["O", 0.1547, 0.3271, 0.9609], ["Al", 0.918, 0.4887, 0.893], ["Al", 0.2755, 0.0041, 0.9358], ["O", 0.1848, 0.6636, 0.6985], ["O", 0.013, 0.5406, 0.8054], ["Ca", 0.7011, 0.2102, 0.7394], ["O", 0.3204, 0.8759, 0.9293], ["Ca", 0.8834, 0.5971, 0.8363], ["N", 0.3568, 0.7805, 0.6388], ["O", 0.3822, 0.6447, 0.8964], ["Ca", 0.2194, 0.7206, 0.8975], ["O", 0.7133, 0.2088, 0.6336], ["O", 0.9915, 0.4803, 0.5922], ["O", 0.9079, 0.171, 0.8438], ["Ca", 0.3307, 0.4069, 0.8038], ["Ca", 0.9963, 0.4408, 0.7039], ["Ca", 0.1931, 0.816, 0.6671], ["O", 0.4695, 0.5855, 0.6987], ["Al", 0.8039, 0.9806, 0.7729], ["Ca", 0.9242, 0.1114, 0.7072], ["O", 0.7629, 0.1218, 0.7778], ["Ca", 0.3128, 0.4418, 0.7287], ["Ca", 0.9296, 0.7957, 0.9198], ["O", 0.6619, 0.5076, 0.6413], ["Ca", 0.3979, 0.0347, 0.8437], ["Ca", 0.9764, 0.3404, 0.9375], ["Ca", 0.9496, 0.9646, 0.6561], ["O", 0.1465, 0.9728, 0.9117], ["Ca", 0.1365, 0.1574, 0.9275], ["Al", 0.1395, 0.1662, 0.5984], ["O", 0.7791, 0.1937, 0.7008], ["O", 0.0754, 0.3195, 0.7343], ["O", 0.6279, 0.8384, 0.7654], ["O", 0.2678, 0.8193, 0.8584], ["O", 0.879, 0.441, 0.7448], ["O", 0.8236, 0.9284, 0.8055], ["Al", 0.7694, 0.4934, 0.7267], ["O", 0.0879, 0.4659, 0.8984], ["Ca", 0.661, 0.7469, 0.7244]]}, "definitions": "The barrier for holes is the channel's valence edge less the insulator's, and that for electrons is the insulator's conduction edge less the channel's. By our own rule, the glass's valence edge passes over one filled level for every 20 anions, which in oxides usually puts it 0.2 to 0.7 eV under the highest, and with nitrogen can put it further. Its conduction edge passes over up to as many empty levels that are spread over fewer than ten atoms.", "run_times": ["r²SCAN and HSE06 on the channel's crystal (4 atoms): 11 s on 16 vCPUs (Intel Xeon).", "melt, quench and vibrations of the glass with PET-MAD, 6 runs (113 atoms): 2,043 to 2,479 s each on 4 vCPUs (AMD EPYC).", "r²SCAN relaxation of the glass in the DFT code, 6 runs (113 atoms): 117 to 490 s each on 16 vCPUs (Intel Xeon).", "levels of the glass in the DFT code, once with HSE06 and twice with dielectric-dependent PBE0, 6 runs (113 atoms): 355 to 992 s each on 16 vCPUs (Intel Xeon).", "melt and quench of the insulator on the channel with PET-MAD, 10 runs (302 atoms): 998 to 2,071 s each on 16 vCPUs (AMD EPYC, Intel Xeon).", "r²SCAN relaxation of the stack in the DFT code, 10 runs (392 atoms): 447 to 1,604 s each on 16 vCPUs (Intel Xeon)."]}